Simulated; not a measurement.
{"formula": "RbHgFe2I8", "space_group": "P1", "property": "electric field gradients and quadrupole couplings", "method": {"name": "r²SCAN+U+rVV10 (U = 2.5 eV on Fe)", "program": "dft", "known_error": "In our tests on 74 crystals, none a known magnet or with a U, 83 quadrupole couplings lay typically 10% from the measured ones, but small ones can be far off, and in four salts with nearly degenerate d orbitals Fe's Mössbauer splittings were mostly 1.6 to 3 times too large."}, "notes": ["The gradients are for atoms at rest. Vzz is the tensor's principal value of largest size. A coupling is the size of eQVzz/h, for the isotope's tabulated quadrupole moment Q (Stone, IAEA, INDC(NDS)-0833, 2021). A site's number counts its element's sites in the structure's order. The gradients are calculated with harder PAW data than usual, which can change the gradients at elements other than Hg by about a tenth.", "Spin–orbit coupling is left out, which can move the gradients at and beside Hg and I. In our tests it moved some heavy elements' by next to nothing, and Bi's in Bi₂Se₃ by over half.", "The gradients are those of the magnetic state, whose order, uneven filling of the orbitals or slight distortion can give a site a gradient or an asymmetry that the structure's symmetry forbids. Where it makes a site's atoms differ, the largest is given. An NQR line leaves out the hyperfine field of that order, which would split it.", "The remaining notes are on the crystal's structure and ground state.", "In our tests on five chlorides and bromides, the gap in r²SCAN with a U was up to 1.5 eV too narrow.", "With spin–orbit coupling a gap in r²SCAN+U+rVV10 is usually too narrow, so it needn't be nearer the real one than the gap without.", "r²SCAN+U+rVV10 can choose the wrong magnetic order, or give one to a crystal that really has none.", "With a U, an order of the d orbitals can distort a crystal far more than it really does."], "caution": "Some of these results are doubtful; see the notes after them.", "values": {"sites": {"Rb": {"Vzz_1e21_V_per_m2": -1.68, "asymmetry": 0.88, "isotope": "87Rb", "quadrupole_coupling_size_MHz": 5.41, "highest_NQR_line_MHz": 3.04}, "Fe1": {"Vzz_1e21_V_per_m2": 4.35, "asymmetry": 0.44}, "Fe2": {"Vzz_1e21_V_per_m2": 16.2, "asymmetry": 0.25}, "I1": {"Vzz_1e21_V_per_m2": 29.9, "asymmetry": 0.17, "isotope": "127I", "quadrupole_coupling_size_MHz": 498, "highest_NQR_line_MHz": 148}, "I2": {"Vzz_1e21_V_per_m2": 27.3, "asymmetry": 0.43, "isotope": "127I", "quadrupole_coupling_size_MHz": 454, "highest_NQR_line_MHz": 132}, "I3": {"Vzz_1e21_V_per_m2": 44.0, "asymmetry": 0.88, "isotope": "127I", "quadrupole_coupling_size_MHz": 731, "highest_NQR_line_MHz": 197}, "I4": {"Vzz_1e21_V_per_m2": 32.7, "asymmetry": 0.26, "isotope": "127I", "quadrupole_coupling_size_MHz": 543, "highest_NQR_line_MHz": 161}, "I5": {"Vzz_1e21_V_per_m2": 48.6, "asymmetry": 0.53, "isotope": "127I", "quadrupole_coupling_size_MHz": 809, "highest_NQR_line_MHz": 231}, "I6": {"Vzz_1e21_V_per_m2": -32.3, "asymmetry": 0.83, "isotope": "127I", "quadrupole_coupling_size_MHz": 537, "highest_NQR_line_MHz": 146}, "I7": {"Vzz_1e21_V_per_m2": 27.8, "asymmetry": 0.32, "isotope": "127I", "quadrupole_coupling_size_MHz": 462, "highest_NQR_line_MHz": 136}, "I8": {"Vzz_1e21_V_per_m2": 48.9, "asymmetry": 0.72, "isotope": "127I", "quadrupole_coupling_size_MHz": 813, "highest_NQR_line_MHz": 225}}}, "structure": {"cell": {"a": 6.968, "b": 6.978, "c": 11.233, "alpha": 81.69, "beta": 82.95, "gamma": 73.75}, "sites": [["Rb", "1a", 0, 0, 0], ["Hg", "1a", 0.9631, 0.024, 0.5267], ["Fe", "1a", 0.4612, 0.2845, 0.2597], ["Fe", "1a", 0.705, 0.5753, 0.7542], ["I", "1a", 0.2687, 0.6483, 0.2446], ["I", "1a", 0.3291, 0.7696, 0.7601], ["I", "1a", 0.3634, 0.0772, 0.4595], ["I", "1a", 0.451, 0.1334, 0.0686], ["I", "1a", 0.7152, 0.189, 0.7217], ["I", "1a", 0.8364, 0.254, 0.2919], ["I", "1a", 0.8642, 0.5492, 0.9552], ["I", "1a", 0.9193, 0.6362, 0.5434]], "relaxed_in": "r²SCAN+U+rVV10 (U = 2.5 eV on Fe)", "starting_structure": "a calculated one from the Alexandria database"}, "ground_state": {"method": "r²SCAN+U+rVV10", "program": "dft", "energy_above_hull_meV_per_atom": 88, "magnetic_order": "ferrimagnetic"}, "notes_on_the_results": {"notes": ["Where the asymmetry is near 1, Vzz's sign and axis say little.", "The remaining notes are on the crystal's structure and ground state.", "The crystal's relaxation began in space group C2/m with 12 atoms in the primitive cell, and didn't keep that symmetry.", "The electrons with a U may settle in several states, and this is the lowest that a search found in this cell."]}, "run_times": {"this_property": ["r²SCAN+U+rVV10 single point with electric field gradients (24 atoms, 48 k-points, spin-polarised, 800 eV cutoff): 42 min on 16 vCPUs (Intel Xeon)."]}}